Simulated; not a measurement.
{"series": "Competing phases: rutile TiO₂ with n times 1 Ba for Ti and 2 F for O, in the lowest arrangement found, stress-free", "what_changes": "the share", "about": "These values are gathered from the members' own records, and the series may have further members that aren't given here. A pair of members is compared in the methods that have both. The methods disagree on it if two put it in opposite orders, each by more than any stated margin, and it's otherwise too close to tell if one is within that margin. Signs are counted likewise. A percentage is null where the mean size is within the margin. Agreement between methods doesn't show that they're right.", "quantities": [{"quantity": "the anatase phase's energy over the rutile one's, in meV per formula unit", "methods_and_checks": [{"for": ["n = 0"], "about": "DFT in VASP at 0 K, in small ordered cells, from structures that the learned potential PET-MAD proposed. Each functional has its own relaxations, but for HSE06, which is on the r²SCAN+rVV10 structures. Of the checks against measurements that bear on such cells, r²SCAN+rVV10 passed none and missed 1, as the members' records say. Every method here puts undoped anatase, brookite and α-PbO₂-type TiO₂ below rutile, though all three are measured to lie above it."}, {"for": ["n = 1 in 16 formula units, Ti₁₅BaO₃₀F₂", "n = 1 in 8 formula units, Ti₇BaO₁₄F₂"], "about": "DFT in VASP at 0 K, in small ordered cells, from structures that the learned potential PET-MAD proposed. Each functional has its own relaxations, but for HSE06, which is on the r²SCAN+rVV10 structures. Of the checks against measurements that bear on such cells, r²SCAN+rVV10 passed none and missed 1, as the members' records say. A doped cell is one arrangement in one shape of cell, either of which can decide the sign of a change. Every method here puts undoped anatase, brookite and α-PbO₂-type TiO₂ below rutile, though all three are measured to lie above it."}], "members": [{"member": "n = 0", "r²SCAN+rVV10": -4.3, "PBEsol": -62.8, "LDA": -34.6, "HSE06": -91.3}, {"member": "n = 1 in 16 formula units, Ti₁₅BaO₃₀F₂", "note": "The rutile cell is partly rebuilt, since its framework has 2 bonds that the ideal phase lacks. ", "r²SCAN+rVV10": -111.5, "PBEsol": -161.8, "LDA": -135.5, "HSE06": -209.2}, {"member": "n = 1 in 8 formula units, Ti₇BaO₁₄F₂", "note": "The rutile cell is partly rebuilt, since its framework has 4 bonds that the ideal phase lacks.", "r²SCAN+rVV10": -141.7, "PBEsol": -144.4, "LDA": -152.0, "HSE06": -173.6}], "agreement": {"margin": 1.5, "all methods": {"on_each_member's_sign": {"agree": 3, "disagree": 0}, "on_each_pair's_order": {"agree": 2, "disagree": 1}}, "PBEsol against r²SCAN+rVV10": {"on_each_member's_sign": {"agree": 3, "disagree": 0}, "on_each_pair's_order": {"agree": 2, "disagree": 1}, "mean_difference": -37.2, "mean_absolute_difference_as_percent_of_the_mean_size": 43.3, "mean_absolute_difference_in_changes_between_members_as_percent_of_their_mean_size": 40.6}, "LDA against r²SCAN+rVV10": {"on_each_member's_sign": {"agree": 3, "disagree": 0}, "on_each_pair's_order": {"agree": 3, "disagree": 0}, "mean_difference": -21.5, "mean_absolute_difference_as_percent_of_the_mean_size": 25.1, "mean_absolute_difference_in_changes_between_members_as_percent_of_their_mean_size": 14.6}, "HSE06 against r²SCAN+rVV10": {"on_each_member's_sign": {"agree": 3, "disagree": 0}, "on_each_pair's_order": {"agree": 2, "disagree": 1}, "mean_difference": -72.2, "mean_absolute_difference_as_percent_of_the_mean_size": 84.1, "mean_absolute_difference_in_changes_between_members_as_percent_of_their_mean_size": 47.9}}}, {"quantity": "the α-PbO₂-type phase's energy over the rutile one's, in meV per formula unit", "methods_and_checks": [{"for": ["n = 0"], "about": "DFT in VASP at 0 K, in small ordered cells, from structures that the learned potential PET-MAD proposed. Each functional has its own relaxations, but for HSE06, which is on the r²SCAN+rVV10 structures. Of the checks against measurements that bear on such cells, r²SCAN+rVV10 passed none and missed 1, as the members' records say. Every method here puts undoped anatase, brookite and α-PbO₂-type TiO₂ below rutile, though all three are measured to lie above it."}, {"for": ["n = 1 in 16 formula units, Ti₁₅BaO₃₀F₂", "n = 1 in 8 formula units, Ti₇BaO₁₄F₂"], "about": "DFT in VASP at 0 K, in small ordered cells, from structures that the learned potential PET-MAD proposed. Each functional has its own relaxations, but for HSE06, which is on the r²SCAN+rVV10 structures. Of the checks against measurements that bear on such cells, r²SCAN+rVV10 passed none and missed 1, as the members' records say. A doped cell is one arrangement in one shape of cell, either of which can decide the sign of a change. Every method here puts undoped anatase, brookite and α-PbO₂-type TiO₂ below rutile, though all three are measured to lie above it."}], "members": [{"member": "n = 0", "r²SCAN+rVV10": -26.6, "PBEsol": -22.4, "LDA": -28.5, "HSE06": -6.2}, {"member": "n = 1 in 16 formula units, Ti₁₅BaO₃₀F₂", "note": "The rutile cell is partly rebuilt, since its framework has 2 bonds that the ideal phase lacks. The α-PbO₂-type cell may be better seen as another phase, since in r²SCAN+rVV10 1 of its Ti's octahedra has twisted into a trigonal prism. The α-PbO₂-type cell is partly rebuilt, since its framework has 6 bonds that the ideal phase lacks.", "r²SCAN+rVV10": -61.3, "PBEsol": -62.8, "LDA": -63.1, "HSE06": -62.8}, {"member": "n = 1 in 8 formula units, Ti₇BaO₁₄F₂", "note": "The rutile cell is partly rebuilt, since its framework has 4 bonds that the ideal phase lacks. From some starts the learned potential relaxed the α-PbO₂-type cell into another structure, which it put about 16 meV per formula unit lower, so that cell is probably only metastable. The α-PbO₂-type cell is partly rebuilt, since its framework has 6 bonds that the ideal phase lacks.", "r²SCAN+rVV10": -59.9, "PBEsol": -36.9, "LDA": -50.0, "HSE06": -36.8}], "agreement": {"margin": 1.5, "all methods": {"on_each_member's_sign": {"agree": 3, "disagree": 0}, "on_each_pair's_order": {"agree": 2, "disagree": 0, "too_close_to_tell": 1}}, "PBEsol against r²SCAN+rVV10": {"on_each_member's_sign": {"agree": 3, "disagree": 0}, "on_each_pair's_order": {"agree": 2, "disagree": 0, "too_close_to_tell": 1}, "mean_difference": 8.57, "mean_absolute_difference_as_percent_of_the_mean_size": 19.4, "mean_absolute_difference_in_changes_between_members_as_percent_of_their_mean_size": 70.6}, "LDA against r²SCAN+rVV10": {"on_each_member's_sign": {"agree": 3, "disagree": 0}, "on_each_pair's_order": {"agree": 2, "disagree": 0, "too_close_to_tell": 1}, "mean_difference": 2.07, "mean_absolute_difference_as_percent_of_the_mean_size": 9.2, "mean_absolute_difference_in_changes_between_members_as_percent_of_their_mean_size": 34.0}, "HSE06 against r²SCAN+rVV10": {"on_each_member's_sign": {"agree": 3, "disagree": 0}, "on_each_pair's_order": {"agree": 2, "disagree": 0, "too_close_to_tell": 1}, "mean_difference": 14.0, "mean_absolute_difference_as_percent_of_the_mean_size": 30.4, "mean_absolute_difference_in_changes_between_members_as_percent_of_their_mean_size": 70.9}}}]}